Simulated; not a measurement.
{"formula": "Eu3Ga5", "space_group": "Cmcm", "property": "magnetic ground state among collinear orders", "method": {"name": "r²SCAN", "program": "dft", "known_error": "On compounds whose moments are Eu's in our tests, it told rightly whether a magnet has a net moment or is an antiferromagnet in 40 of 65, gave a net moment to 25 of the 51 antiferromagnets, and gave moments to all 6 that have no magnetic order. Its competing phases and elements may have used any of our builds. Put on one zero, their energies agreed within 0.13 meV per atom in nine of ten, but about one magnetic run in fifty ended in another state."}, "notes": ["The moments are spins alone, and a site's is that within a sphere whose radius is about 0.4 of its atom's shortest bond.", "A label such as Eu1 counts that element's sites, in the structure's order.", "A measured crystal that otherwise matches it is reported with a distortion to a lower symmetry, which the calculated one lacks.", "r²SCAN puts Eu's filled 4f levels too high, which narrows the gap of a compound of divalent Eu or closes it, and its volume can be 5% too small.", "r²SCAN can choose the wrong magnetic order in a metal."], "caution": "Some of these results are doubtful; see the notes after them.", "values": {"magnetic_order": "antiferromagnetic", "kind_of_order_is_decided_in_this_method": true, "net_moment_μB_per_formula_unit": 0.0, "site_moments_μB": {"Eu1": [6.87, -6.87], "Eu2": [6.81, -6.81]}, "list_of_orders": [{"order": "the ground state's order (spins opposed in all of the Eu1–Eu2 pairs at 3.75 Å, none of the Eu2–Eu2 pairs at 3.85 Å and half of the Eu1–Eu2 pairs at 5.89 Å)", "energy_meV_per_magnetic_atom": -6.1}, {"order": "parallel spins", "energy_meV_per_magnetic_atom": 0}, {"order": "spins opposed in none of the Eu1–Eu2 pairs at 3.75 Å, all of the Eu2–Eu2 pairs at 3.85 Å and half of the Eu1–Eu2 pairs at 5.89 Å", "energy_meV_per_magnetic_atom": 0.2}]}, "structure": {"cell": {"a": 4.549, "b": 10.853, "c": 15.083}, "sites": [["Eu", "4c", 0, 0.1217, 0.25], ["Eu", "8f", 0, 0.4085, 0.1096], ["Ga", "4c", 0, 0.8262, 0.25], ["Ga", "8f", 0, 0.1162, 0.0328], ["Ga", "8f", 0, 0.2944, 0.5976]], "relaxed_in": "r²SCAN", "starting_structure": "a measured one from the Crystallography Open Database"}, "ground_state": {"method": "r²SCAN", "program": "dft", "energy_above_hull_meV_per_atom": 0}, "notes_on_the_results": {"notes": ["By their coarse meshes of k-points, the list's energies can be several meV off.", "The crystal's relaxation began in space group Amm2 with 16 atoms in the primitive cell, and ended within 0.03 Å of the higher symmetry of space group Cmcm.", "Spins are opposed in all of the Eu1–Eu2 pairs at 3.76 Å and in none of the Eu2–Eu2 pairs at 3.86 Å. The spins form (010) layers 2.3 to 3.1 Å apart, two up and two down.", "This is the lowest state found from 21 collinear starts. The list's distances and energies, per Eu, are from rougher runs with fewer k-points, on the structure relaxed from parallel spins. With the two compared states relaxed and with the full k-points, this state lies 7.2 meV per Eu below parallel spins. The list leaves out further states, from +1.8 up."]}}